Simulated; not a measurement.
{"formula": "Cu2ZnSiSe4", "space_group": "Pmn2_1", "property": "core-level shift in X-ray photoemission", "of": {"line": "Si 2p", "reference": "silicon, in space group 227"}, "method": {"name": "r²SCAN without spin–orbit coupling, with a core electron taken out of one atom in a supercell of 32 atoms, and the valence electrons relaxed (ΔSCF). Our own script subtracts the reference crystal's result", "program": "VASP 6.6.1, with our DFT code and pydefect 0.10.1 for a charged supercell's images", "known_error": "In our tests on 31 lines of mostly covalent crystals with a gap and no oxygen or halogen, it missed the measured shifts by 0.3 eV on average, usually too high, and by about 0.9 in diamond, AlN and ZnS, while in ionic oxides most shifts were about 1 eV too high."}, "notes": ["The hole leaves the supercell charged. The screening part includes a correction of +0.30 eV for its periodic images, with the electrons' permittivity of 7.7 to 8.3 that our DFT code gives in r²SCAN.", "Counted from the valence band's top, as the known error's measurements of such crystals are too, a shift tells as much of that top as of the atom's charge. Counted from the Fermi level, as most spectra are, the line would lie higher by up to that top's real distance from the conduction band. The top is r²SCAN's, whose error differs between kinds of state, so a small shift between two crystals with unlike tops may be the functional's.", "The reference is counted from its valence band's top, so the shift is higher than it would be from its Fermi level, by up to its gap. The reference's hole is corrected for its periodic images, and that is subtracted with it.", "A positive shift is a higher binding energy than the reference's. The initial-state part is from the level's depth in the ground state, and the screening part is positive where the hole is screened less well than in the reference. Satellites, vibrations and surfaces are left out.", "The level's depth is from the crystal's own cell, and the screening part from two runs of the supercell with the same settings, with the hole and without. There the hole's atom is a species of its own, and the others may have softer PAW files.", "The reference was calculated at its measured structure.", "The remaining notes are on the crystal's structure and ground state.", "r²SCAN puts Cu's and Ag's filled d levels too high, so such a compound's gap is typically 0.6 to 1.1 eV too narrow, and can close."], "values": {"binding_energy_from_the_valence_band_top_eV": 101.09, "binding_energy_shift_eV": 2.3, "initial_state_part_eV": 2.23, "screening_part_eV": 0.08, "counted_from": "the valence band's top", "reference_counted_from": "the valence band's top"}, "structure": {"cell": {"a": 7.738, "b": 6.772, "c": 6.452}, "sites": [["Cu", "4b", 0.2478, 0.1732, 0], ["Zn", "2a", 0, 0.3484, 0.4899], ["Si", "2a", 0, 0.6688, 0.99], ["Se", "2a", 0, 0.3494, 0.8726], ["Se", "2a", 0, 0.6813, 0.3472], ["Se", "4b", 0.2399, 0.8369, 0.8704]], "relaxed_in": "r²SCAN", "starting_structure": "a calculated one from the Materials Project"}, "ground_state": {"method": "r²SCAN", "program": "our DFT code", "energy_above_hull_meV_per_atom": 4, "magnetic_order": "none"}, "run_times": {"this_property": ["Our DFT code, r²SCAN DFPT permittivity and Born charges with their ground state (16 atoms, 96 k-points, 1,440-point k-mesh for the field's response in a reduced basis): 8.5 min on 16 vCPUs (AMD EPYC).", "Our DFT code, r²SCAN DFPT permittivity and Born charges with their ground state (2 atoms, 9×9×9 k-mesh, 10×10×10 k-mesh for the field's response in a reduced basis): 9 s on 4 vCPUs (Intel Xeon).", "pydefect, image-charge correction, 2 runs: 2 s each on 4 vCPUs.", "Its runs, timed or not, include those on its reference."]}}